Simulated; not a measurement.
{"subject": "ZnTe with Al on 3.12% of the Zn sites (5.6×10²⁰ cm⁻³)", "series": ["Dopants on 3.12% of the Zn sites of ZnTe (5.6×10²⁰ cm⁻³)", "Al on Zn in ZnTe"], "host": {"name": "ZnTe", "space_group": "F-43m", "conventional_vectors_ang": {"a": [6.081, 0.0, 0.0], "b": [0.0, 6.081, 0.0], "c": [0.0, 0.0, 6.081]}, "about": "Its lattice was relaxed beforehand in our DFT code, with r²SCAN+rVV10.", "conduction_edge_at": "Γ", "valence_edge_at": "Γ"}, "cell": {"about": "One neutral dopant in a periodic cell with the undoped lattice, so the dopants form an ordered array, all of them substitutional, with no pairs, clusters or compensating defects. It doesn't show whether so much can be dissolved, or how much of it would be active in a real sample. In particular, one neutral dopant can't form a negative DX centre by taking another's electron.", "formula": "Zn31Te32Al", "nearest_dopants_apart_ang": 12.2, "vectors_ang": [[12.163, 0.0, 0.0], [0.0, 12.163, 0.0], [0.0, 0.0, 12.163]]}, "structure": {"method": "r²SCAN in VASP 6.6.1 (our patched build), on a k-mesh of 3×3×3, through Γ, with our own optimiser. PBEsol first relaxed 6 starts with no symmetry in a cell of 64 atoms: the dopant on its site, with its neighbours moved out or in, with a bond broken in either of two ways, and shaken. r²SCAN then relaxed the lowest few there, each with the symmetry that it nearly had, and the best once more with no symmetry and a bond stretched. A form with less symmetry is taken only if it's lower by about 0.03 eV. In r²SCAN, a dopant whose valence differs from the replaced atom's began with a moment, and unless one is given lost it, or was lower without it. A hybrid's own relaxation, which wasn't run, might trap a carrier that this leaves free.", "site": "Zn site, beside 4 Te", "point_group": "-43m", "keeps_the_site's_symmetry": true, "dopant's_move_ang": 0.0, "bonds_ang": ["Te 2.646", "Te 2.646", "Te 2.646", "Te 2.646"], "the_replaced_atom's_bonds_ang": ["Te 2.633", "Te 2.633", "Te 2.633", "Te 2.633"], "atoms_near_the_dopant_ang": ["Al 0.000 0.000 0.000", "Te 1.528 1.528 1.528", "Te 1.528 -1.528 -1.528", "Te -1.528 1.528 -1.528", "Te -1.528 -1.528 1.528"]}, "lattice_strain": {"method": "r²SCAN in VASP 6.6.1 (our patched build): the doped cell's stress, less the undoped cell's and corrected for the plane waves' cutoff and the forces left on its atoms, over the host's stiffness. This is the strain that would free the cell, to first order, averaged over the dopant's orientations. It includes the free carriers' own effect. The bands below are at the undoped lattice, and the gap's further change is the undoped host's under this strain, in r²SCAN.", "known_error": "Against measured lattices, for 17 dopants in Si, Ge, diamond, GaAs, GaSb and two oxides, the median error in the strain over the dopants' density was 0.25 Å³, or 9%, with every sign right, which passed our check. In those oxides, Nb's in SrTiO₃ was 1% too large, and Sn's in In₂O₃ 37% too small. It has no layered host. ", "mean_linear_strain_percent": 0.24, "linear_strain_over_the_dopants'_density_ang3": 4.33, "gap's_further_change_eV": -0.037}, "bands": {"method": "Each method is a self-consistent run in VASP 6.6.1 (our patched build) on the structure above, with a Gaussian smearing of 0.08 eV and no spin–orbit coupling. Our own script unfolds its orbitals by projecting them on the host's Bloch states. A doped cell's band edge is where most of the weight of the host's edge state has gone, so the dopant's own states may lie in the gap beyond it. Where the dopant splits degenerate states, an edge or valley is the mean of those that fold onto one k-point of the cell. Changes are from the same cell with no dopant, and an edge's own shift is against the mean potential at the cores of the host's atoms beyond the dopant's neighbours. A share on an atom is that of the weight within all the atoms' spheres. Carriers count as free where over half of their orbital (or 35%, if that gives a whole number of them) lies on the host's few states nearest the edge, or nearly all on its nearest dozen, and the edge itself holds some. Two filled orbitals that share one such state evenly count as one. The plane waves reach 430 eV, with the PAW files Al_GW, Te_GW and Zn_GW. The undoped host's Fermi surface for that many carriers comes from fine k-meshes of its primitive cell, in the same method, at 0 K, and gives the rigid bands' values. The unfolded band's shift and slope at 2 pairs of k-points then give the values with the dopant, and those with the same carriers in a uniform background in its place. Those points lie away from the array's Bragg planes, on HSE06's surface for the nearest of 0.5, 1, 2 or 3 carriers in the cell. An ordered array also slows an orbital just by mixing in the host's states that it folds nearby, as a random alloy wouldn't. So the slope is divided by that which the same mixture of up to 14 of the nearest would have in the rigid bands. The Fermi level and the edges keep the array's repulsion between those states, except among nearly level ones, whose mean is taken. The optical mass is ne²/ε₀ωp², with ωp unscreened, so a measured plasma edge lies lower by about √ε∞. It has no enhancement by phonons. None of these functionals has the carriers' dynamical screening, which narrows a real doped crystal's gap, and only the hybrid has part of their exchange. The absorption edge is the lowest vertical transition that the carriers don't block, whether or not it's allowed, with no excitons or band tails. The band that holds no carriers is taken to shift as its edge does. The array folds host states near the conduction edge onto each other, and the dopant's self-consistent potential mixes them. The scattering potential is the root-mean-square matrix element between those that first become nearly level, about 0.44 eV from the edge and 0.90 Å⁻¹ apart, times the cell's volume. Where a second band is nearly level at the same wavevector, the mean includes the element with it too, which may be zero by symmetry. In the Born approximation the rate of scattering between them goes as its square. It isn't a mobility, and says nothing of scattering between other states. It's left out where the dopant mixes them strongly with further levels.", "known_error": "The masses missed our check against measured plasma energies: for 10 pairs of host and dopant, HSE06's median error was 32%, and the meta-GGAs' 19 to 34%. In HSE06, Mo in In₂O₃ got no mass, and counts as a miss. P in Ge was within 1%, Sn in In₂O₃ about 10% too light, C in GaAs 45% too heavy, and Nb in SrTiO₃ 65% too light. Two labs' masses for Al in ZnO themselves differ by a factor of 1.8. The rise of the absorption edge, or of the Fermi level over the valence edge, missed our check: for 10 donors in oxides and GaN, HSE06's was always above the measured one, by a median of 0.24 eV, or 82%, and the meta-GGAs' by 0.23 to 0.29 eV. It had the right order in 39 of the 41 pairs of one lab's samples that differ by over 0.05 eV. The gap's narrowing by carriers missed our check: for Si in β-Ga₂O₃ and Zn in GaAs, HSE06 gave only about 12% of that inferred from measurements, and the meta-GGAs about 5%. In our tests on F in ZnO and Al in Si, a cutoff of 620 eV with finer grids moved the meta-GGAs' change of gap, Fermi level and mass by at most 1%. For Al in 54 atoms of Si, a finer k-mesh moved HSE06's by 3%, 1% and under 1%. The array's shape matters. For 147 dopants in two shapes of cell, scaled to one concentration, r²SCAN's change of gap differed by a median of 0.012 eV (28% of it), and for one in ten by over 0.04 eV, or more than its own size. Between two shapes of cell, for 120 donors and acceptors in r²SCAN, the dopant's effect on the Fermi level differed by a median of 0.006 eV (2% of its depth), and for one in ten by over 0.04 eV (9%). Its effect on the mass differed by under 4% of the mass for nine in ten. ", "HSE06, a screened hybrid": {"k_mesh": "2×2×2, shifted off Γ", "spin": "It was run without spin.", "outcome": "Each dopant gives 1 free electron to the host's conduction band, or 5.6×10²⁰ cm⁻³.", "undoped_gap_eV": 2.286, "gap_change_eV": -0.046, "conduction_edge": {"shift_eV": -0.098, "weight_kept_percent": 91, "on_the_dopant_percent": 5.3, "split_between": [{"shift_eV": -0.098, "weight_percent": 91}, {"shift_eV": 0.225, "weight_percent": 8}]}, "valence_edge": {"shift_eV": -0.052, "weight_kept_percent": 99, "on_the_dopant_percent": 0.1}, "next_valleys": [{"band": "conduction", "at": "L", "from_the_edge_when_undoped_eV": 0.396, "change_eV": 0.004}], "free_electrons": {"with_the_dopant": {"fermi_level_above_the_conduction_edge_eV": 0.625, "fermi_level_above_the_valence_edge_eV": 2.865, "absorption_edge's_rise_eV": 0.623, "optical_mass_in_electron_masses": 0.247, "unscreened_plasma_energy_eV": 1.76}, "undoped_in_a_uniform_background": {"gap_change_eV": -0.017, "fermi_level_above_the_conduction_edge_eV": 0.612, "absorption_edge's_rise_eV": 0.639, "optical_mass_in_electron_masses": 0.243, "unscreened_plasma_energy_eV": 1.78}, "undoped_with_rigid_bands": {"fermi_level_above_the_conduction_edge_eV": 0.616, "absorption_edge's_rise_eV": 0.661, "optical_mass_in_electron_masses": 0.245, "unscreened_plasma_energy_eV": 1.77, "states_at_the_fermi_level_per_eV_cm3": 3.4e+21}}, "band_at_the_fermi_surface": {"slope_over_the_undoped_band's": 0.99, "at_each_pair_of_k_points": [0.97, 1.01], "with_only_the_seven_nearest_put_down_to_the_array": 0.98, "with_the_array's_own_slowing": 0.95, "weight_kept_percent": 96, "on_the_dopant_percent": 9.8, "mostly_in_its_shell": "s", "on_the_replaced_atom_when_undoped_percent": 1.7}}, "r²SCAN, a meta-GGA": {"k_mesh": "5×5×5, through Γ", "spin": "It was run without spin.", "outcome": "Each dopant gives 1 free electron to the host's conduction band, or 5.6×10²⁰ cm⁻³.", "undoped_gap_eV": 1.862, "gap_change_eV": -0.019, "conduction_edge": {"shift_eV": -0.074, "weight_kept_percent": 94, "on_the_dopant_percent": 4.2}, "valence_edge": {"shift_eV": -0.055, "weight_kept_percent": 98, "on_the_dopant_percent": 0.1}, "next_valleys": [{"band": "conduction", "at": "L", "from_the_edge_when_undoped_eV": 0.355, "change_eV": -0.005}], "free_electrons": {"with_the_dopant": {"fermi_level_above_the_conduction_edge_eV": 0.573, "fermi_level_above_the_valence_edge_eV": 2.416, "absorption_edge's_rise_eV": 0.596, "optical_mass_in_electron_masses": 0.255, "unscreened_plasma_energy_eV": 1.73}, "undoped_in_a_uniform_background": {"gap_change_eV": -0.008, "fermi_level_above_the_conduction_edge_eV": 0.576, "absorption_edge's_rise_eV": 0.609, "optical_mass_in_electron_masses": 0.249, "unscreened_plasma_energy_eV": 1.75}, "undoped_with_rigid_bands": {"fermi_level_above_the_conduction_edge_eV": 0.576, "absorption_edge's_rise_eV": 0.617, "optical_mass_in_electron_masses": 0.25, "unscreened_plasma_energy_eV": 1.75, "states_at_the_fermi_level_per_eV_cm3": 3.6e+21}, "rigid_bands'_change_with_spin_orbit_coupling": {"fermi_level's_depth_eV": -0.003, "optical_mass_percent": 1}}, "band_at_the_fermi_surface": {"slope_over_the_undoped_band's": 0.98, "at_each_pair_of_k_points": [0.98, 0.98], "with_only_the_seven_nearest_put_down_to_the_array": 0.96, "with_the_array's_own_slowing": 0.91, "weight_kept_percent": 96, "on_the_dopant_percent": 7.4, "mostly_in_its_shell": "s", "on_the_replaced_atom_when_undoped_percent": 1.7}}, "TASK, a meta-GGA made for band gaps": {"k_mesh": "5×5×5, through Γ", "spin": "It was run without spin.", "outcome": "Each dopant gives 1 free electron to the host's conduction band, or 5.6×10²⁰ cm⁻³.", "undoped_gap_eV": 2.639, "gap_change_eV": -0.024, "conduction_edge": {"shift_eV": -0.094, "weight_kept_percent": 95, "on_the_dopant_percent": 3.9}, "valence_edge": {"shift_eV": -0.069, "weight_kept_percent": 98, "on_the_dopant_percent": 0.1}, "next_valleys": [{"band": "conduction", "at": "L", "from_the_edge_when_undoped_eV": 0.259, "change_eV": -0.011}], "free_electrons": {"with_the_dopant": {"fermi_level_above_the_conduction_edge_eV": 0.462, "fermi_level_above_the_valence_edge_eV": 3.077, "absorption_edge's_rise_eV": 0.48, "optical_mass_in_electron_masses": 0.273, "unscreened_plasma_energy_eV": 1.68}, "undoped_in_a_uniform_background": {"gap_change_eV": -0.024, "fermi_level_above_the_conduction_edge_eV": 0.476, "absorption_edge's_rise_eV": 0.494, "optical_mass_in_electron_masses": 0.268, "unscreened_plasma_energy_eV": 1.69}, "undoped_with_rigid_bands": {"fermi_level_above_the_conduction_edge_eV": 0.473, "absorption_edge's_rise_eV": 0.516, "optical_mass_in_electron_masses": 0.269, "unscreened_plasma_energy_eV": 1.69, "states_at_the_fermi_level_per_eV_cm3": 3.8e+21}}, "band_at_the_fermi_surface": {"slope_over_the_undoped_band's": 0.99, "at_each_pair_of_k_points": [0.99, 0.98], "with_only_the_seven_nearest_put_down_to_the_array": 0.98, "with_the_array's_own_slowing": 0.95, "weight_kept_percent": 96, "on_the_dopant_percent": 5.3, "mostly_in_its_shell": "s", "on_the_replaced_atom_when_undoped_percent": 1.7}, "scattering_potential_for_electrons_eV_ang3": 55.0}, "LAK, a meta-GGA made for gaps and bonding": {"k_mesh": "5×5×5, through Γ", "spin": "It was run without spin.", "outcome": "Each dopant gives 1 free electron to the host's conduction band, or 5.6×10²⁰ cm⁻³.", "undoped_gap_eV": 2.136, "gap_change_eV": -0.034, "conduction_edge": {"shift_eV": -0.086, "weight_kept_percent": 87, "on_the_dopant_percent": 6.0, "split_between": [{"shift_eV": -0.086, "weight_percent": 87}, {"shift_eV": 0.131, "weight_percent": 12}]}, "valence_edge": {"shift_eV": -0.052, "weight_kept_percent": 98, "on_the_dopant_percent": 0.1}, "next_valleys": [{"band": "conduction", "at": "L", "from_the_edge_when_undoped_eV": 0.255, "change_eV": 0.009}], "free_electrons": {"with_the_dopant": {"fermi_level_above_the_conduction_edge_eV": 0.496, "fermi_level_above_the_valence_edge_eV": 2.598, "absorption_edge's_rise_eV": 0.497, "optical_mass_in_electron_masses": 0.258, "unscreened_plasma_energy_eV": 1.72}, "undoped_in_a_uniform_background": {"gap_change_eV": -0.006, "fermi_level_above_the_conduction_edge_eV": 0.482, "absorption_edge's_rise_eV": 0.511, "optical_mass_in_electron_masses": 0.252, "unscreened_plasma_energy_eV": 1.74}, "undoped_with_rigid_bands": {"fermi_level_above_the_conduction_edge_eV": 0.483, "absorption_edge's_rise_eV": 0.518, "optical_mass_in_electron_masses": 0.253, "unscreened_plasma_energy_eV": 1.74, "states_at_the_fermi_level_per_eV_cm3": 4.2e+21}}, "band_at_the_fermi_surface": {"slope_over_the_undoped_band's": 0.98, "at_each_pair_of_k_points": [0.97, 0.98], "with_only_the_seven_nearest_put_down_to_the_array": 0.96, "with_the_array's_own_slowing": 0.88, "weight_kept_percent": 97, "on_the_dopant_percent": 8.2, "mostly_in_its_shell": "s", "on_the_replaced_atom_when_undoped_percent": 1.7}}, "agreement": "The methods agree on the number of free carriers. At the undoped lattice the gap narrows in HSE06, r²SCAN, TASK and LAK. Against the rigid bands', the optical mass changes by no more than 8% in HSE06, r²SCAN, TASK and LAK."}, "run_times": ["PBEsol relaxation of a doped cell in VASP, 6 runs (64 atoms): 334 to 1,466 s each on 16 vCPUs (AMD EPYC, Intel Xeon).", "r²SCAN relaxation of a doped cell in VASP, 2 runs (64 atoms): 1,319 to 10,041 s each on 32 vCPUs (AMD EPYC, Intel Xeon).", "r²SCAN bands of the doped cell in VASP (64 atoms): 1,720 s on 32 vCPUs (AMD EPYC).", "r²SCAN stress of the doped cell in VASP (64 atoms): 1,147 s on 32 vCPUs (AMD EPYC).", "r²SCAN stress of the undoped cell in VASP (64 atoms): 1,825 s on 32 vCPUs (Intel Xeon).", "r²SCAN bands of the undoped cell in VASP (64 atoms): 1,047 s on 32 vCPUs (Intel Xeon).", "r²SCAN bands of the undoped cell with carriers in a uniform background in VASP (64 atoms): 1,096 s on 32 vCPUs (AMD EPYC).", "TASK bands of the doped cell in VASP (64 atoms): 1,224 s on 32 vCPUs (Intel Xeon).", "TASK bands of the undoped cell in VASP (64 atoms): 1,918 s on 32 vCPUs (AMD EPYC).", "TASK bands of the undoped cell with carriers in a uniform background in VASP (64 atoms): 802 s on 32 vCPUs (AMD EPYC).", "LAK bands of the doped cell in VASP (64 atoms): 1,463 s on 32 vCPUs (AMD EPYC).", "LAK bands of the undoped cell in VASP (64 atoms): 1,054 s on 32 vCPUs (Intel Xeon).", "LAK bands of the undoped cell with carriers in a uniform background in VASP (64 atoms): 1,052 s on 32 vCPUs (AMD EPYC).", "HSE06 bands of the doped cell in VASP (64 atoms): 3,483 s on 32 vCPUs (AMD EPYC).", "HSE06 bands of the undoped cell in VASP (64 atoms): 4,706 s on 32 vCPUs (Intel Xeon).", "HSE06 bands of the undoped cell with carriers in a uniform background in VASP (64 atoms): 4,805 s on 32 vCPUs (Intel Xeon)."]}